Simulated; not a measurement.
{"series": "Capture at the levels of Sn_Hf–N_i in monoclinic HfO₂", "what_changes": "the charge", "about": "These values are gathered from the members' own records, and the series may have further members that aren't given here. A pair of members is compared in the methods that have both. The methods disagree on it if two put it in opposite orders, each by more than any stated margin, and it's otherwise too close to tell if one is within that margin. Signs are counted likewise. A percentage is null where the mean size is within the margin. Agreement between methods doesn't show that they're right.", "quantities": [{"quantity": "the level above the valence band, in eV", "methods_and_checks": ["DFT, in supercells of 120 to 224 sites, with the screened hybrid HSE06, r²SCAN with 1/ε∞ of exact exchange (DD-r²SCAN), the middle-range hybrid HISS and plain r²SCAN. Each has its own band edges and its own curves, along the line between the two charges' minima. A small v is a vacancy. HSE06's levels passed their lab check, missing 55 measured ones, mostly in Si, Ge and GaN, by 0.13 eV on average (10% of the gap), while HISS's and r²SCAN's failed it. HSE06's differences within a host missed by 0.14 eV, nearly their own mean size, its only three in oxides were about 0.4 eV too shallow, and no gate oxide or silicon nitride was checked."], "members": [{"member": "(+2/+1)", "note": "Its own record has further notes.", "HSE06": 2.05, "DD-r²SCAN": 2.53, "HISS": 2.68, "r²SCAN": 1.22}, {"member": "(-2/-3)", "note": "-2 is never the stable charge.", "HSE06": 3.1, "DD-r²SCAN": 3.65, "HISS": 3.77, "r²SCAN": 2.4}], "agreement": {"margin": 0.03, "all methods": {"on_each_member's_sign": {"disagree": 0}, "on_each_pair's_order": {"disagree": 0}}, "DD-r²SCAN against HSE06": {"on_each_member's_sign": {"disagree": 0}, "on_each_pair's_order": {"disagree": 0}, "mean_difference": 0.515, "mean_absolute_difference_as_percent_of_the_mean_size": 20.0, "mean_absolute_difference_in_changes_between_members_as_percent_of_their_mean_size": 6.7}, "HISS against HSE06": {"on_each_member's_sign": {"disagree": 0}, "on_each_pair's_order": {"disagree": 0}, "mean_difference": 0.65, "mean_absolute_difference_as_percent_of_the_mean_size": 25.2, "mean_absolute_difference_in_changes_between_members_as_percent_of_their_mean_size": 3.8}, "r²SCAN against HSE06": {"on_each_member's_sign": {"disagree": 0}, "on_each_pair's_order": {"disagree": 0}, "mean_difference": -0.765, "mean_absolute_difference_as_percent_of_the_mean_size": 29.7, "mean_absolute_difference_in_changes_between_members_as_percent_of_their_mean_size": 12.4}}}, {"quantity": "the mean of the two charges' relaxation energies, in eV", "methods_and_checks": ["DFT, in supercells of 120 to 224 sites, with the screened hybrid HSE06, r²SCAN with 1/ε∞ of exact exchange (DD-r²SCAN), the middle-range hybrid HISS and plain r²SCAN. Each has its own band edges and its own curves, along the line between the two charges' minima. A small v is a vacancy. These missed their lab check: 20 in HSE06, mostly in GaN, were too large by 0.17 eV on average (53% of their mean), as an offset and not a factor, though changes within a host were good to 28%."], "members": [{"member": "(+2/+1)", "note": "Its own record has further notes. r²SCAN's rests on an extended curve.", "HSE06": 1.93, "DD-r²SCAN": 2.02, "HISS": 2.08, "r²SCAN": 1.81}, {"member": "(-2/-3)", "note": "-2 is never the stable charge.", "HSE06": 1.77, "DD-r²SCAN": 1.83, "HISS": 1.92, "r²SCAN": 1.61}], "agreement": {"margin": 0.03, "all methods": {"on_each_member's_sign": {"disagree": 0}, "on_each_pair's_order": {"disagree": 0}}, "DD-r²SCAN against HSE06": {"on_each_member's_sign": {"disagree": 0}, "on_each_pair's_order": {"disagree": 0}, "mean_difference": 0.075, "mean_absolute_difference_as_percent_of_the_mean_size": 4.1, "mean_absolute_difference_in_changes_between_members_as_percent_of_their_mean_size": 18.8}, "HISS against HSE06": {"on_each_member's_sign": {"disagree": 0}, "on_each_pair's_order": {"disagree": 0}, "mean_difference": 0.15, "mean_absolute_difference_as_percent_of_the_mean_size": 8.1, "mean_absolute_difference_in_changes_between_members_as_percent_of_their_mean_size": 0.0}, "r²SCAN against HSE06": {"on_each_member's_sign": {"disagree": 0}, "on_each_pair's_order": {"disagree": 0}, "mean_difference": -0.14, "mean_absolute_difference_as_percent_of_the_mean_size": 7.6, "mean_absolute_difference_in_changes_between_members_as_percent_of_their_mean_size": 25.0}}}, {"quantity": "the classical barrier to capturing a hole, in eV, where the level is in the gap and the curves give one under 2.5", "methods_and_checks": ["DFT, in supercells of 120 to 224 sites, with the screened hybrid HSE06, r²SCAN with 1/ε∞ of exact exchange (DD-r²SCAN), the middle-range hybrid HISS and plain r²SCAN. Each has its own band edges and its own curves, along the line between the two charges' minima. A small v is a vacancy. These missed their lab check: half of 16 in HSE06 were 0.12 to 2.3 eV where the measured activation energy is under 0.09, so a high one doesn't show that the real capture is slow."], "members": [{"member": "(+2/+1)", "note": "Its own record has further notes. HSE06's, DD-r²SCAN's and r²SCAN's rest on an extended curve.", "HSE06": 0.01, "DD-r²SCAN": 0.07, "HISS": 0.08, "r²SCAN": 0.05}, {"member": "(-2/-3)", "note": "-2 is never the stable charge."}]}]}